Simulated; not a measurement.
{"formula": "ZrNi", "space_group": "Cmcm", "property": "sound speeds, the Debye temperature, and rough estimates of the thermal conductivity", "method": {"name": "Christoffel's equation for sound, starting from the crystal as relaxed in AM05", "program": "VASP 6.6.1", "run_in": "AM05", "by_quantity": ["Debye temperature, longitudinal speed of sound, transverse speed of sound: AM05, from the elastic constants"], "in_general": "The elastic constants, from strained cells in the ground state's own method, give the speeds and the Debye temperature. Cahill's model gives the conductivity of a glass, and Slack's formula a rough one for the crystal, with no scattering calculated and the anharmonicity guessed from Poisson's ratio. In our test on 51 measured crystals, with r²SCAN's elastic constants, Slack's was typically off by a factor of 2.6, either way. The ground state's own program gives the stresses. Our own scripts fit the elastic constants to them, and apply the published formulas."}, "structure": {"cell": {"a": 3.252, "b": 9.876, "c": 4.024}, "sites": [["Zr", "4c", 0, 0.1391, 0.25], ["Ni", "4c", 0, 0.4176, 0.25]], "relaxed_in": "AM05", "starting_structure": "a measured one from the Crystallography Open Database"}, "values": {"longitudinal_sound_speed_of_a_polycrystal_in_km/s": 5.09, "shear_sound_speed_of_a_polycrystal_in_km/s": 2.21, "Debye_mean_of_the_sound_speeds_in_km/s": 2.44, "highest_sound_speed_in_any_direction_in_km/s": 5.76, "lowest_sound_speed_in_any_direction_in_km/s": 1.07, "acoustic_impedance_of_a_polycrystal_in_MRayl": 39.2, "Debye_temperature_from_the_elastic_constants_in_K": 287, "least_lattice_thermal_conductivity_at_300_K_by_Cahill's_model_in_W/(m_K)": 0.75, "lattice_thermal_conductivity_at_300_K_by_Slack's_formula_in_W/(m_K)": null}, "notes_on_the_results": {"notes": ["Sound, from the elastic constants by VASP's AM05: in a polycrystal 5.09 km/s lengthwise and 2.21 in shear, from a bulk modulus of 150 GPa, a shear modulus of 37.6 GPa and a density of 7.71 g/cm³. Its acoustic impedance is 39.2 MRayl.", "The three waves' speeds in km/s are 4.96, 2.98 and 1.07 along a; 5.21, 3.36 and 1.07 along b; 5.25, 3.36 and 2.98 along c. Over all directions they range from 1.07 to 5.76.", "Debye temperature: 287 K, from a mean speed of 2.44 km/s, which is over the single crystal's directions and weights the slowest waves most.", "Cahill's model gives 0.75 W/(m K) at 300 K for the conductivity that its lattice would have as a glass, which is roughly the least that it could have.", "In AM05 it is a metal, whose electrons carry and scatter heat, so Slack's estimate is left out."]}, "run_times": {"this_calculation": ["The learned potential PET-OMat, finite-difference Hessian to precondition DFT's relaxation, 6 runs (4 atoms): 10 to 11 s each on 4 vCPUs (Intel Xeon), summing to 63 s.", "VASP, AM05 relaxation in a fixed cell for the elastic constants, 6 runs (4 atoms, 9,522 k-points): from 45 min (3 steps) to 3.7 h (4 steps) on 16 vCPUs, summing to 9.8 h.", "Together these used 157 vCPU-hours."]}}